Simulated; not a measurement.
{"formula": "CsMnTe2", "space_group": "C2/m", "property": "relaxed structure and formation energy", "method": {"name": "r²SCAN+rVV10", "program": "dft"}, "notes": ["The values with spin–orbit coupling rest on a further run, with no atom moved and the spins started along c. All the others leave it out.", "The hull is built from a list of measured and predicted phases of these elements, in the same method. Most of those were relaxed by a learned potential and then loosely by DFT, which in a few left the potential's cell as it was.", "In our tests the cohesive energies of 22 transition metals missed by 0.4 eV per atom on average, and a compound carries its elements' errors in proportion.", "A label such as Te1 counts that element's sites, in the structure's order.", "The formation energy is relative to bcc Cs, antiferromagnetic δ-Mn (lower in r²SCAN+rVV10 than its usual form) and trigonal Te.", "r²SCAN+rVV10 can choose the wrong magnetic order, or give one to a crystal that really has none."], "caution": "Some of these results are doubtful; see the notes after them.", "values": {"formation_energy_eV_per_atom": -0.86, "energy_above_hull_meV_per_atom": 51, "cohesive_energy_eV_per_atom": 3.17, "band_gap_eV": 0.27, "gap_is_direct": false, "least_direct_gap_eV": 0.76, "density_g_per_cm3": 5.35, "volume_Å3_per_atom": 34.39, "magnetic_order": "antiferromagnetic", "kind_of_order_is_decided_in_this_method": true, "net_moment_μB_per_formula_unit": 0.0, "formation_energy_with_spin_orbit_eV_per_atom": -0.855, "band_gap_with_spin_orbit_eV": 0.18, "dimensions_of_bonding": 3, "is_polar": false, "nearest_neighbours_Å": {"Mn–Te": 2.71, "Cs–Mn": 3.76}, "neighbours": {"Cs": "1 Mn at 3.76 Å, 9 Te at 3.87 to 4.26 Å and 4 Cs (2 at 3.93, 1 at 4.80 and 1 at 4.92 Å) [1 more Mn at 4.32 Å]", "Mn": "5 Te (2 at 2.71, 2 at 2.72 and 1 at 2.77 Å), 2 Mn at 3.47 Å and 1 Cs at 3.76 Å [MnTe₅ square pyramid]", "Te1": "3 Mn (2 at 2.72 and 1 at 2.77 Å) and 3 Cs (1 at 3.88 and 2 at 3.97 Å)", "Te2": "2 Mn at 2.71 Å (93° apart) and 6 Cs (2 at 3.87, 2 at 3.93 and 2 at 4.26 Å)"}, "lowest_mixture_of_other_formulas": [{"formula": "Cs2Mn3Te4", "space_group": "Ibam", "share_of_atoms": 0.75, "formation_energy_eV_per_atom": -0.953, "structure_is_from": "the Materials Project"}, {"formula": "Cs2Te5", "space_group": "Cmcm", "share_of_atoms": 0.146, "formation_energy_eV_per_atom": -0.686, "structure_is_from": "the Materials Project"}, {"formula": "Cs2Te3", "space_group": "Cmc2_1", "share_of_atoms": 0.104, "formation_energy_eV_per_atom": -0.924, "structure_is_from": "the Materials Project"}], "energy_above_that_mixture_meV_per_atom": 51}, "structure": {"cell": {"a": 20.655, "b": 3.93, "c": 7.182, "beta": 109.32}, "sites": [["Cs", "4i", 0.0841, 0, 0.3357], ["Mn", "4i", 0.1789, 0, 0.8822], ["Te", "4i", 0.2638, 0, 0.2728], ["Te", "4i", 0.4136, 0, 0.1362]], "relaxed_in": "r²SCAN+rVV10", "before_relaxation": {"source": "a calculated one from the Alexandria database", "space_group": "P-1", "cell": {"a": 3.924, "b": 7.335, "c": 10.637, "alpha": 109.46, "beta": 100.61, "gamma": 90.08}, "sites": [["Cs", "2i", 0.0876, 0.3344, 0.1681], ["Mn", "2i", 0.1826, 0.8878, 0.3657], ["Te", "2i", 0.2632, 0.2678, 0.5253], ["Te", "2i", 0.4098, 0.1351, 0.8193]]}}, "notes_on_the_results": {"notes": ["DFT reaches this structure both by itself and after a learned potential has taken the relaxation's first steps. No distortion of lower symmetry was looked for, except any that an order of spins or orbitals brings, so the crystal may be unstable against one.", "The crystal's relaxation began in space group P-1 with 8 atoms in the primitive cell, and ended within 0.03 Å of the higher symmetry of space group C2/m.", "Through its 5 Te, Mn shares edges with 4 Mn. That count leaves out Cs.", "Learned potentials relaxed some other structures of this formula and put them higher, and DFT didn't calculate them, so one may still be lower.", "Against the structure on which the magnetic orders were first compared, the lowest one's relaxation strains the crystal by up to 2.4% and shifts atoms by up to 0.08 Å.", "The band gap is indirect, from Γ to a point near k = (0.97, 0.24, −0.5). The least direct gap lies at a point near k = (0.91, 0.15, 0). Here k is in the reciprocal axes of the conventional cell.", "Calculated moments can open a gap as narrow as this crystal's in one that is really a metal, as r²SCAN's do in TaSe₂, though a real gap may also be wider."], "on_the_method": {"known_error": "On compounds with a large volume per atom in our tests, it missed measured formation enthalpies by 0.06 eV per atom and volumes by 1.7% on average. Its competing phases and elements may have used any of our builds. Put on one zero, their energies agreed within 0.13 meV per atom in nine of ten, but about one magnetic run in fifty ended in another state."}}, "run_times": {"relaxation_and_ground_state": ["The learned potential PET-OMat, first guess at the structure, which DFT may not use (8 atoms): 10 s on 4 vCPUs (AMD EPYC).", "r²SCAN+rVV10 single point, 2 runs (8 atoms, 36 k-points, spin-polarised): 12 s each on 4 vCPUs (AMD EPYC).", "r²SCAN+rVV10 single point, 21 runs (spin-polarised): from 10 s (8 atoms, 180 k-points, light settings) to 35 s (16 atoms, 108 k-points, light settings) on 16 vCPUs, summing to 7.4 min.", "r²SCAN+rVV10 relaxation, 9 runs (spin-polarised): from 11 s (8 atoms, 72 k-points, 5 steps) to 2.1 min (16 atoms, 96 k-points, 8 steps) on 16 vCPUs, summing to 9.7 min.", "r²SCAN+rVV10 single point with band energies, 5 runs (8 atoms, spin-polarised): from 13 s (60 k-points, bands at 16 k-points) to 76 s (192 k-points, bands at 275 k-points) on 16 vCPUs, summing to 2.8 min.", "r²SCAN+rVV10+SOC single point with band energies (8 atoms, 60 k-points, bands at 16 k-points): 98 s on 16 vCPUs (Intel Xeon).", "Together these used 5.8 vCPU-hours."]}}